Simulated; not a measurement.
{"formula": "MgCdTeSe", "space_group": "Cc", "property": "electric field gradients and quadrupole couplings", "method": {"name": "r²SCAN+rVV10", "program": "dft", "known_error": "In our tests on 74 crystals, 83 quadrupole couplings of various elements lay typically 10% from the measured ones, and within 25% four times in five, though small ones can be far off."}, "notes": ["The gradients are for atoms at rest. Vzz is the tensor's principal value of largest size. A coupling is the size of eQVzz/h, for the isotope's tabulated quadrupole moment Q (Stone, IAEA, INDC(NDS)-0833, 2021).", "Spin–orbit coupling is left out, which can move the gradients at and beside Te. In our tests it moved some heavy elements' by next to nothing, and Bi's in Bi₂Se₃ by over half.", "The remaining notes are on the crystal's structure and ground state.", "The gap in r²SCAN+rVV10 is typically 20 to 30% too narrow, by our tests.", "With spin–orbit coupling a gap in r²SCAN+rVV10 is usually too narrow, so it needn't be nearer the real one than the gap without."], "caution": "Some of these results are doubtful; see the notes after them.", "values": {"sites": {"Mg": {"Vzz_1e21_V_per_m2": -0.53, "asymmetry": 0.63, "Vzz_axis": "at 31° to its shortest bond (to Se)", "isotope": "25Mg", "quadrupole_coupling_size_MHz": 2.55, "highest_NQR_line_MHz": 0.717}, "Cd": {"Vzz_1e21_V_per_m2": 0.56, "asymmetry": 0.78}, "Te": {"Vzz_1e21_V_per_m2": -11.4, "asymmetry": 0.61}, "Se": {"Vzz_1e21_V_per_m2": 7.1, "asymmetry": 0.85}}}, "structure": {"cell": {"a": 8.828, "b": 8.826, "c": 7.632, "beta": 125.17}, "sites": [["Mg", "4a", 0, 0.1096, 0], ["Cd", "4a", 0.0245, 0.3659, 0.4991], ["Te", "4a", 0.3841, 0.1302, 0.2493], ["Se", "4a", 0.3933, 0.3793, 0.7497]], "relaxed_in": "r²SCAN+rVV10", "starting_structure": "a calculated one from the Open Quantum Materials Database"}, "ground_state": {"method": "r²SCAN+rVV10", "program": "dft", "energy_above_hull_meV_per_atom": 74, "magnetic_order": "none"}, "notes_on_the_results": {"notes": ["Where the asymmetry is near 1, Vzz's sign and axis say little."]}, "run_times": {"this_property": ["r²SCAN+rVV10 single point with electric field gradients (8 atoms, 147 k-points): 30 s on 4 vCPUs (AMD EPYC)."]}}